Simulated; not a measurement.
{"formula": "Zr3Fe8Zn", "space_group": "R3m", "property": "relaxed structure and formation energy", "method": {"name": "r²SCAN", "program": "dft", "known_error": "On magnetic metals in our tests, it missed measured formation enthalpies by 0.08 eV per atom and volumes by 2% on average. Its competing phases and elements may have used any of our builds. Put on one zero, their energies agreed within 0.13 meV per atom in nine of ten, but about one magnetic run in fifty ended in another state."}, "notes": ["A learned potential took the relaxation's first steps, and DFT finished it. No distortion of lower symmetry was looked for, except any that an order of spins or orbitals brings, so the crystal may be unstable against one.", "The hull is built from a list of measured and predicted phases of these elements, in the same method. Most of those were relaxed by a learned potential and then loosely by DFT, which in a few left the potential's cell as it was.", "In our tests the cohesive energies of 22 transition metals missed by 0.4 eV per atom on average, and a compound carries its elements' errors in proportion.", "The states at the Fermi level are averaged over about 0.1 eV.", "A label such as Zr1 counts that element's sites, in the structure's order.", "The formation energy is relative to ω-Zr (lower in r²SCAN than its usual form), ferromagnetic bcc Fe and hcp Zn.", "Our list of phases has no other structure of this formula, so none was compared.", "r²SCAN puts the magnetic metals Cr, Fe and Co too low in energy beside many of their compounds, so one that has been made can seem unstable, most of all where that element is among its competing phases. In our tests, the formation energies of CoSb, Co₂P, Zr₂Co, HfCo₂, FeGe, FeSi and Cr₃Si lay about 0.1 to 0.2 eV per atom above measured ones, but those of Pt's alloys with Cr or Fe (CrPt₃, FePt, FePt₃ and Fe₃Pt) lay about as far below.", "r²SCAN can give a metal moments that are too large, or that the real one lacks, and can choose the wrong order."], "values": {"formation_energy_eV_per_atom": -0.131, "energy_above_hull_meV_per_atom": 47, "cohesive_energy_eV_per_atom": 4.79, "band_gap_eV": 0.0, "states_at_fermi_level_per_eV_per_atom": 0.74, "unenhanced_sommerfeld_coefficient_mJ_per_K2_per_mol_of_atoms": 1.74, "density_g_per_cm3": 7.6, "volume_Å3_per_atom": 14.31, "magnetic_order": "ferrimagnetic", "kind_of_order_is_decided_in_this_method": true, "net_moment_μB_per_formula_unit": 14.95, "dimensions_of_bonding": 3, "is_polar": true, "nearest_neighbours_Å": {"Fe–Fe": 2.46, "Zr–Fe": 2.83, "Fe–Zn": 2.85}, "neighbours": {"Zr1": "12 Fe (3 at 2.83, 3 at 2.89 and 6 at 2.93 Å), 3 Zn at 2.99 Å and 1 Zr at 3.11 Å", "Zr2": "12 Fe (3 at 2.90 and 9 at 2.91 Å) and 4 Zr (3 at 3.08 and 1 at 3.11 Å)", "Zr3": "12 Fe (6 at 2.85, 3 at 2.93 and 3 at 3.02 Å), 1 Zn at 2.96 Å and 3 Zr at 3.08 Å", "Fe1": "6 Fe at 2.46 Å, 3 Zr at 2.89 Å and 3 Zn at 2.89 Å [icosahedron]", "Fe2": "6 Fe (3 at 2.48 and 3 at 2.50 Å) and 6 Zr (3 at 2.90 and 3 at 2.93 Å) [icosahedron]", "Fe3": "6 Fe (1 at 2.46, 2 at 2.47 and 3 at 2.48 Å), 1 Zn at 2.85 Å and 5 Zr (2 at 2.91, 2 at 2.93 and 1 at 3.02 Å) [icosahedron]", "Fe4": "6 Fe at 2.46 to 2.50 Å, 4 Zr (1 at 2.83, 2 at 2.85 and 1 at 2.91 Å) and 2 Zn at 2.92 Å [icosahedron]", "Zn": "12 Fe (3 at 2.85, 3 at 2.89 and 6 at 2.92 Å) and 4 Zr (1 at 2.96 and 3 at 2.99 Å)"}, "lowest_mixture_of_other_formulas": [{"formula": "ZrFe5", "space_group": "F-43m", "share_of_atoms": 0.5, "formation_energy_eV_per_atom": -0.113, "structure_is_by_analogy": true}, {"formula": "ZrFe2", "space_group": "Fd-3m", "share_of_atoms": 0.375, "formation_energy_eV_per_atom": -0.199, "structure_is_from": "the Materials Project"}, {"formula": "ZrZn2", "space_group": "Fd-3m", "share_of_atoms": 0.125, "formation_energy_eV_per_atom": -0.374, "structure_is_from": "the Materials Project"}], "energy_above_that_mixture_meV_per_atom": 47}, "structure": {"cell": {"a": 4.952, "c": 24.254}, "sites": [["Zr", "3a", 0, 0, 0], ["Zr", "3a", 0, 0, 0.1281], ["Zr", "3a", 0, 0, 0.5082], ["Fe", "3a", 0, 0, 0.3154], ["Fe", "3a", 0, 0, 0.8153], ["Fe", "9b", 0.1664, 0.8336, 0.3983], ["Fe", "9b", 0.1673, 0.8327, 0.8995], ["Zn", "3a", 0, 0, 0.6302]], "relaxed_in": "r²SCAN", "before_relaxation": {"source": "a calculated one from the Open Quantum Materials Database", "space_group": "R3m", "cell": {"a": 4.898, "c": 24.004}, "sites": [["Zr", "3a", 0, 0, 0], ["Zr", "3a", 0, 0, 0.1278], ["Zr", "3a", 0, 0, 0.5087], ["Fe", "3a", 0, 0, 0.3159], ["Fe", "3a", 0, 0, 0.8162], ["Fe", "9b", 0.1673, 0.8327, 0.3986], ["Fe", "9b", 0.1676, 0.8324, 0.9002], ["Zn", "3a", 0, 0, 0.6305]]}}, "notes_on_the_results": {"notes": ["The relaxed crystal is itself among the listed phases, one from OQMD."]}, "run_times": {"relaxation_and_ground_state": ["The learned potential PET-OMat, first guess at the structure, which DFT may not use (12 atoms): 10 s on 4 vCPUs (AMD EPYC).", "r²SCAN single point, 2 runs (12 atoms, spin-polarised): 71 s (64 k-points) and 2.0 min (196 k-points, light settings) on 4 vCPUs (Intel Xeon).", "r²SCAN relaxation, 4 runs (spin-polarised): from 13 s to 1.8 min (both of those: 12 atoms, 256 k-points, 6 steps) on 16 vCPUs, summing to 4.1 min.", "r²SCAN single point, 10 runs (12 atoms, light settings): from 30 s (196 k-points) to 82 s (196 k-points, spin-polarised) on 4 vCPUs (Intel Xeon), summing to 9.7 min.", "r²SCAN single point, 16 runs (spin-polarised): from 9 s (24 atoms, 98 k-points, light settings) to 79 s (24 atoms, 128 k-points, light settings) on 16 vCPUs, summing to 7.2 min.", "r²SCAN single point with band energies (12 atoms, 512 k-points, bands at 150 k-points, spin-polarised): 74 s on 16 vCPUs (Intel Xeon).", "Together these used 4.2 vCPU-hours."]}}